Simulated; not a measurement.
{"step": "HCHO* → HCO* + H*", "face": "Mo(110)", "about": "Part of a network of reactions for the thermal atomic layer deposition of Mo on itself. The slab was cut from the crystal at rev-vdW-DF2's lattice (a = 3.149 Å), and is 6.7 Å thick, with its lowest 50% of atoms held. In rev-vdW-DF2's tests of this slab with Cl, CO and an adatom, a finer k-mesh than the energies' moved an energy of adsorption by up to 0.03 eV (1.5%), a wider cell (where the site was the same) by 0.02 eV (0.8%), and more held layers by 0.02 eV (0.9%), where the percentages are of those energies' mean size. ", "method": "Plane-wave PAW DFT in our DFT code. rev-vdW-DF2 made the structures and vibrations, from starts that learned potentials proposed, and r²SCAN+rVV10, optB88-vdW and RPBE are single points on those structures. optB88-vdW is close kin to rev-vdW-DF2, so their agreement shows little, and RPBE has no dispersion, so it binds large fragments too weakly. A star marks what is adsorbed. Each fragment is alone in its cell on a clean face, where a film that grows is crowded and rough. Energies are electronic, with no zero-point energy unless they say so. The slab is Mo64, with its lowest 32 atoms held, in a cell of 1.12 nm² by 22.5 Å, with a dipole correction. Its k-mesh is 2×2 shifted for structures and 3×3 for energies, which are extrapolated from a Gaussian smearing of 0.2 eV. Each energy had a search for lower electronic states. rev-vdW-DF2's also tested for a magnet, and the other methods have spin only where it found one. Wavenumbers are with the slab held still, so by the reduced mass the stretch of a bond to one of its atoms is too low, by up to about half where that atom is much the lighter. Reactants and products are each at their lowest found, and apart, from runs that aren't among those timed here. Free molecules and solids were relaxed in rev-vdW-DF2 too, in cells and meshes of their own, and each method has one cutoff for them and the slab. Atoms count as bonded within 1.22 times the sum of their covalent radii plus 0.1 Å, and hollows of different stacking aren't told apart.", "search": "The learned potential PET-MAD began 18 scans and 40 guesses with the bonds half made, and refined the lowest, which it also tried at 24 other places. Another learned potential climbed from 32 copies of the lowest tops. DFT tried 3 of the lowest paths, and a lower one may exist. Moves between sites and conformers are taken to be faster than the step. One calculator jumped between all these structures, which is the likely cause of any warning on its trajectory's energy.", "known_errors": ["Against 15 barriers of small molecules on Ru, Rh, Ir and NiAl, derived from measurements (three are those of functionals that match molecular beams, one of them RPBE), the mean absolute error was 0.41 eV (46% of the mean size) in rev-vdW-DF2, 0.50 (55%) in r²SCAN+rVV10, 0.35 (39%) in optB88-vdW and 0.16 (18%) in RPBE. On average rev-vdW-DF2 put the 7 from the gas 0.56 eV (77%) too low, the 5 splittings on the surface 0.29 eV (31%) too low and the 3 recombinations 0.28 eV (22%) too high. In rev-vdW-DF2, 29 differences between them of over 0.2 eV (0.87 on average) were 58% off, and 86% had the right sign. So rev-vdW-DF2 missed our pass mark (0.2 eV and 25%, with differences under 50% off and 85% right in sign). RPBE met it. Trends between faces are barely tested. No measured case had a halogen, a precursor or a large ligand, or was on Mo or a silicide.", "A random 162 steps were searched again on PET-MAD alone, about three times as hard and from another seed. In rev-vdW-DF2 its top was over 0.1 eV lower (about 14% of a typical barrier) in 24, and that much higher in 11. Only 10 of the lower ones were converged saddles that lead to the products, and those were at most 0.5 eV lower.", "As a test of the program alone, VASP made r²SCAN+rVV10 single points on the same structures for 1099 steps of smaller fragments without spin. Its barriers differed from our DFT code's by a mean 0.004 eV (0.6% of their mean size), and by at most 0.03."], "outcome": "The top is a saddle that was converged on DFT's forces, with a negative curvature along its mode. DFT relaxations from its two sides gave the structures before and after it. Those could stop at 0.05 eV/Å, so either may be a shelf and no true minimum.", "top_above_the_reactants_eV": {"rev-vdW-DF2": 0.41, "r²SCAN+rVV10": 0.43, "optB88-vdW": 0.43, "RPBE": 0.42, "range": "0.02 eV, 5% of their mean size (0.02 eV without RPBE)"}, "top_above_the_free_molecule_eV": {"rev-vdW-DF2": -1.98, "r²SCAN+rVV10": -2.25, "optB88-vdW": -1.9, "RPBE": -1.15, "range": "1.10 eV, 60% of their mean size (0.35 eV without RPBE)", "signs": "agree"}, "reaction_energy_eV": {"rev-vdW-DF2": -0.46, "r²SCAN+rVV10": -0.49, "optB88-vdW": -0.44, "RPBE": -0.42, "range": "0.07 eV, 15% of their mean size (0.05 eV without RPBE)", "signs": "agree"}, "rates": {"about": "By transition-state theory, at kT/h over the highest in free energy of the top and the two sides, with no tunnelling, diffusion or count of equivalent paths. Where two fragments meet, a constant is per site, and is to be multiplied by both coverages. The adsorbate's atoms vibrate harmonically on a rigid slab, with imaginary modes and those under 50 cm⁻¹ raised to that, which understates the entropy of what is loosely bound.", "°C": [200, 300, 400], "forward": {"rev-vdW-DF2_zero_point_change_to_the_top_eV": -0.13, "rev-vdW-DF2_prefactor_over_the_top_at_300_°C_per_s": "1.0e+13", "log10_rate_constant_per_s": {"rev-vdW-DF2": [9.9, 10.5, 10.9], "r²SCAN+rVV10": [9.7, 10.3, 10.8], "optB88-vdW": [9.6, 10.3, 10.7], "RPBE": [9.8, 10.4, 10.8], "range": [0.3, 0.2, 0.2], "range_without_RPBE": [0.3, 0.2, 0.2]}}, "backward": {"rev-vdW-DF2_zero_point_change_to_the_top_eV": -0.01, "rev-vdW-DF2_prefactor_over_the_top_at_300_°C_per_s": "1.1e+13", "log10_rate_constant_per_s": {"rev-vdW-DF2": [3.9, 5.5, 6.7], "r²SCAN+rVV10": [3.2, 5.0, 6.2], "optB88-vdW": [3.8, 5.4, 6.6], "RPBE": [4.1, 5.7, 6.9], "range": [0.9, 0.7, 0.7], "range_without_RPBE": [0.7, 0.5, 0.5]}}, "from_the_gas": {"about": "Of an ideal gas that is trapped at every collision, and then either leaves or takes this step, on 15 sites a nm².", "collisions_per_site_and_s_at_10_Pa": [15000.0, 13000.0, 12000.0], "log10_chance_per_collision": {"rev-vdW-DF2": [0.0, 0.0, 0.0], "r²SCAN+rVV10": [0.0, 0.0, 0.0], "optB88-vdW": [0.0, 0.0, 0.0], "RPBE": [0.0, 0.0, 0.0], "range": [0.0, 0.0, 0.0], "range_without_RPBE": [0.0, 0.0, 0.0]}}}, "in_rev-vdW-DF2": {"apart": {"HCHO*": "C to 3 Mo; H to 1 Mo; O to 2 Mo", "HCO*": "C to 3 Mo; O to 2 Mo", "H*": "H to 3 Mo"}, "along_the_path": {"before": {"eV_against_the_top_on_the_structures_mesh": -0.41, "parting_C1–H2_Å": 1.15, "bonded": "C to 3 Mo; H to 1 Mo; O to 2 Mo"}, "top": {"eV_against_the_top_on_the_structures_mesh": 0.0, "parting_C1–H2_Å": 1.62, "bonded": "C to 3 Mo; H to 1 Mo; O to 2 Mo"}, "after": {"eV_against_the_top_on_the_structures_mesh": -0.88, "parting_C1–H2_Å": 3.25, "bonded": "C to 3 Mo; H to 3 Mo; O to 2 Mo"}}, "at_the_top": {"bonds_to_the_slab_Å": {"C1–Mo(s)": [2.16, 2.42, 2.47], "H2–Mo(s)": [1.79], "O4–Mo(s)": [2.1, 2.17]}, "own_bonds_Å": {"C1–H3": 1.1, "C1–O4": 1.41}, "bader_charge_e": -1.17, "bader_charges_e": {"C1": -0.01, "H2": -0.17, "H3": 0.07, "O4": -1.06}, "work_function_eV": {"clean": 4.84, "with_it": 4.73}, "d_band_centre_of_the_bonded_atoms_when_clean_eV": -0.21, "largest_move_of_a_slab_atom_Å": 0.11, "wavenumbers_cm-1": "959i 170 238 318 401 500 647 823 918 1189 1654 2955", "structure_Å": "C1 0.00 0.00 1.62; H2 0.21 1.61 1.74; H3 0.41 -0.31 2.59; O4 -1.41 -0.01 1.64; Mo(s) -1.24 -1.39 0.06; Mo(s) 1.42 -1.31 0.07; Mo(s) 0.65 1.30 0.03; Mo(s) -2.25 1.24 0.08"}}, "notes": ["No barrier was sought between the gas and its adsorbed state."], "run_times": ["a search for a fragment's poses with the learned potential PET-MAD (68 atoms): 79 s on 16 vCPUs (AMD EPYC).", "a search for a step's saddles with the learned potential PET-MAD (68 atoms): 468 s on 16 vCPUs (AMD EPYC).", "rev-vdW-DF2 search for a saddle and its ends in our DFT code, with the learned potential PET-MAD choosing the steps (68 atoms): 782 s on 16 vCPUs (AMD EPYC).", "rev-vdW-DF2 relaxation of a slab in our DFT code (64 atoms): 29 s on 16 vCPUs (AMD EPYC).", "rev-vdW-DF2 single point on a slab in our DFT code, with a search for lower electronic states, 3 runs (64 to 68 atoms): 19 to 288 s each on 16 vCPUs (AMD EPYC).", "r²SCAN+rVV10 single point on a slab in our DFT code, with a search for lower electronic states, 2 runs (64 to 68 atoms): 116 to 123 s each on 16 vCPUs (AMD EPYC).", "optB88-vdW single point on a slab in our DFT code, with a search for lower electronic states, 2 runs (64 to 68 atoms): 37 to 44 s each on 16 vCPUs (AMD EPYC).", "RPBE single point on a slab in our DFT code, with a search for lower electronic states, 2 runs (64 to 68 atoms): 32 to 45 s each on 16 vCPUs (AMD EPYC).", "searches for saddles and their ends with a learned potential, and not DFT (68 atoms): 15 s on one shared H100.", "rev-vdW-DF2 force constants of an adsorbate by finite differences in our DFT code (68 atoms): 278 s on 16 vCPUs (AMD EPYC)."]}